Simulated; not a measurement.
{"formula": "Ca2PdO4", "space_group": "Pbam", "property": "point defect", "of": {"defect": "V on Pd's site"}, "method": {"name": "r²SCAN supercell at one k-point, searched from several starting structures in PBEsol, relaxed in VASP, given its energies by single points in our DFT code, corrected for its size, and set against HSE06's band edges", "program": "VASP 6.6.1 for the supercells' structures, with our DFT code for their energies, our DFT code for the band edges and the permittivity, and pydefect 0.10.1 for the correction", "known_error": "Twenty-nine levels of Ti to Cu, nearly all in tetrahedral semiconductors, were 0.2 eV from measured ones on average, but both in gaps of over 3.5 eV were 0.8 too high; formation energies were 0.5 eV off for Schottky and Frenkel pairs, nearly all in halides, and a like calculation of neutral oxygen vacancies was 0.8 eV off. All those tests but the oxygen vacancies' had VASP's energies for the supercells, and not our DFT code's. The cells weren't relaxed again in our DFT code, which would usually change the energies only slightly. A capture's relaxation and emission peak are more sensitive to that."}, "notes": ["Charges from +1 to −1 were calculated, in a supercell of 84 atoms whose images lie 11.0 Å apart. There, at one mean-value k-point, away from Γ, VASP relaxed 16 defect structures with PBEsol, and then, with r²SCAN, the best at each charge that the defect held. A relaxation stops, often at its first step in the second functional, once it is predicted to gain under 4 meV more in the first or 8 meV in the second, and that gain is counted. One that runs out of steps may have up to 50 meV left. The size correction (after Kumagai and Oba) uses a static permittivity of 11.3 to 13.7 by axis.", "Where V has a partly filled d or f shell, its levels are less sure, since r²SCAN misplaces such a shell.", "Only the nearest neighbours are listed, so longer bonds may be left out. In such a compound of Pd, HSE06's gap may be too wide as well as too narrow, and the levels' depths err with it. The edges' error also passes into the formation energies of charged states, and of those with a shallow or localised carrier."], "caution": "Some of these results are doubtful; see the notes after them.", "structure": {"cell": {"a": 5.756, "b": 9.422, "c": 3.204}, "sites": [["Ca", "4g", 0.0825, 0.3151, 0], ["Pd", "2b", 0, 0, 0.5], ["O", "4g", 0.213, 0.0488, 0], ["O", "4h", 0.1334, 0.8029, 0.5]], "relaxed_in": "r²SCAN", "starting_structure": "a calculated one from the Open Quantum Materials Database"}, "values": {"host_band_gap_eV": 2.44, "stable_charges": [1, 0], "further_charges_may_be_stable": true, "transition_levels": [{"charges": "+1/0", "above_valence_band_eV": 1.4, "below_conduction_band_eV": 1.04}], "formation_energy_with_fermi_level_at_valence_band_top_eV": {"+1": 0.19, "0": 1.59}, "formation_energy_with_fermi_level_in_mid_gap_eV": 1.41, "growth_for_these_energies": {"chemical_potentials_from_elements_at_0_K_eV": {"V": -8.89, "Pd": -0.86}, "in_equilibrium_with": ["solid Ca₄PdO₆ from the Materials Project", "solid CaPd₃O₄ from the Materials Project", "solid Ca₁₀V₆O₂₅ from the Materials Project"]}, "unpaired_electrons": {"+1": 0, "0": 1}, "capture_of_a_carrier": {"charge_before": 0, "captures": "hole", "zero_phonon_line_eV": 1.4, "relaxation_energy_eV": null, "mean_phonon_energy_meV": null, "huang_rhys_factor": null, "classical_barrier_to_nonradiative_capture_eV": null, "emission_peak_if_radiative_eV": null, "emission_width_at_300_K_eV": null}}, "ground_state": {"method": "r²SCAN", "program": "our DFT code", "energy_above_hull_meV_per_atom": 0, "magnetic_order": "none"}, "notes_on_the_results": {"notes": ["Aligned by the mean electrostatic potential, HSE06's valence-band top lies 0.99 eV below r²SCAN's, and its conduction-band bottom 0.42 eV above r²SCAN's, whose gap is 1.03 eV with the supercell's settings. Unless it is said below, a deep level stays put while those edges move, so its depth changes by that edge's shift.", "The formation energies and levels are from single points in our DFT code with r²SCAN, at the same k-point, on the structures that VASP relaxed: the perfect cell's and the defect's at charges of +1, 0 and −1. The elements' energies are our DFT code's too, as the chemical potentials are. The structures, the spins, the orbitals that decide which states count and the relaxation that follows a capture are VASP's. So are r²SCAN's own gap and band edges above.", "At a charge of +1, it has 6 O at 1.85 to 1.97 Å, where Pd had 6 O at 2.01 to 2.07 Å. At a charge of 0, with one unpaired electron and 80% of the atoms' spin on one Pd and one O, it has 6 O at 1.75 to 2.15 Å, where Pd had 6 O at 2.01 to 2.07 Å. At a charge of −1, it has 6 O at 1.74 to 2.16 Å, where Pd had 6 O at 2.01 to 2.07 Å, and one O atom has moved 0.9 Å off its site.", "By these energies the crystal can't form from O₂ at 1000 K and 1 bar (−1.10 eV for O), so the growth that needs the least of that gas is taken, whether or not it is the best.", "At a charge of 0 the defect can capture a hole from the valence-band top, which frees 1.40 eV. The energy that the atoms then give to phonons is uncertain, since before they move the captured carrier may lie partly in a band, so it isn't given, and nor is what follows from it. Any error in HSE06's gap passes into these energies. Transitions within V's own d or f shells weren't calculated.", "At a charge of −1, but for the move of the conduction-band bottom to HSE06's, electrons are bound hardly more deeply than in the perfect crystal, if at all, and may lie on the host. So that charge isn't counted. Whether a charge more negative than 0 is stable isn't known, since that turns on an energy that this method can't give.", "These numbers aren't settled, and are only for information. With the Fermi level at the valence-band top, the formation energy came out at 3.62 eV at a charge of −1. Counted from the valence-band top, the runs put the level (0/−1) at 2.04 eV.", "The remaining notes are on the crystal's structure and ground state.", "In our tests on compounds of Rh, Ir, Pd, Pt or Au with oxygen or a halogen, so narrow a gap in r²SCAN was typically 45 to 65% narrower than HSE06's, which may itself be too wide."]}, "run_times": {"this_property": ["Our DFT code, r²SCAN single point (14 atoms, 60 k-points): 8 s on 4 vCPUs (AMD EPYC).", "Our DFT code, HSE06 single point with band energies (14 atoms, 135 k-points, bands at 3 k-points): 88 s on 16 vCPUs (AMD EPYC).", "Our DFT code, r²SCAN single point with band energies (14 atoms, 135 k-points, bands at 4 k-points): 10 s on 4 vCPUs (AMD EPYC).", "Our DFT code, r²SCAN DFPT Γ-point phonons, permittivity and Born charges with their ground state (14 atoms, 120 k-points, further k-points of its own for the field's response): 54 s on 16 vCPUs (AMD EPYC).", "pydefect, finite-size charge corrections, 17 runs: 2 s each on 4 vCPUs, summing to 34 s.", "Our DFT code, r²SCAN single point, 4 runs (84 atoms, 1 k-point): from 29 s to 78 s (charged cell) on 4 vCPUs (Intel Xeon), summing to 3.3 min.", "Its runs, timed or not, include those on the perfect crystal, and any on an element, but not those behind its hull of competing phases."]}}